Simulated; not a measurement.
{"formula": "CaReO3", "space_group": "Imm2", "property": "spin–orbit splittings at the band edges", "method": {"name": "r²SCAN with spin–orbit coupling", "program": "dft", "known_error": "In our tests on 11 semiconductors with no atom heavier than tellurium, r²SCAN's split-off energies were typically 5% under the measured ones (in Carrier and Wei, arXiv:cond-mat/0403409), while its gaps are usually too narrow, and its spin splittings have had only one test against measurement (Sakano et al., arXiv:1205.3005)."}, "notes": ["The bands, and so the gap, were made self-consistent with spin–orbit coupling, with no atom moved.", "Coordinates of k are in the reciprocal axes of the conventional cell.", "The remaining notes are on the crystal's structure and ground state.", "The gap in r²SCAN is typically 20 to 30% too narrow, by our tests."], "structure": {"cell": {"a": 6.115, "b": 10.146, "c": 5.072}, "sites": [["Ca", "4d", 0, 0.1787, 0], ["Re", "4c", 0.313, 0, 0.4866], ["O", "4c", 0.229, 0, 0.1455], ["O", "8e", 0.2496, 0.344, 0.1444]], "relaxed_in": "r²SCAN", "starting_structure": "a calculated one from the Alexandria database"}, "values": {"r²SCAN_gap_without_the_coupling_eV": 1.65, "r²SCAN_gap_with_the_coupling_eV": 1.58, "valence_top_at": "zone-boundary point k = (0.5, 0.5, 0.5)", "conduction_bottom_at": "zone-boundary point k = (0.5, 0.5, 0.5)", "valence_spin_splitting_meV": 4, "conduction_spin_splitting_meV": 14}, "ground_state": {"method": "r²SCAN", "program": "dft", "energy_above_hull_meV_per_atom": 84, "magnetic_order": "none"}, "notes_on_the_results": {"notes": ["Without the coupling, neither edge is a threefold level that lies clear of the other bands, so no split-off energy is given.", "Spins at the valence edge: the band's two branches lie 3.5 meV apart. The edge is a valley away from the k-points at which time reversal makes them meet, so it has no linear coefficient. Of such points the band comes nearest to the edge at the zone-boundary point k = (0.5, 0, 0.5), 12 meV lower, near which its branches part by 2αk, with α of 0.05 eV Å roughly along [3 0 −2], under 0.05 along [0 1 0], and next to nothing at right angles to both.", "Spins at the conduction edge: the band's two branches lie 14 meV apart, with their spins along [0 0 1]. The edge is a valley away from the k-points at which time reversal makes them meet, so it has no linear coefficient.", "The remaining notes are on the crystal's structure and ground state.", "The crystal lies 84 meV per atom above another structure of this formula, one from our own calculations in space group Cmcm."]}, "run_times": {"this_property": ["r²SCAN+SOC single point with band energies (10 atoms, 72 k-points, with a search for the band edges over many further k-points): 28 s on 16 vCPUs (Intel Xeon)."]}}